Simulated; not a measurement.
{"formula": "CaRuAl4Si2", "space_group": "P4/mmm", "property": "relaxed structure and formation energy", "method": {"name": "r²SCAN", "program": "dft", "known_error": "On alloys and other crystals with few anions or none in our tests, it missed measured formation enthalpies by 0.05 eV per atom and volumes by 1.5% on average. Its competing phases and elements may have used any of our builds. Put on one zero, their energies agreed within 0.13 meV per atom in nine of ten, but about one magnetic run in fifty ended in another state."}, "notes": ["A learned potential took the relaxation's first steps, and DFT finished it. No distortion of lower symmetry was looked for, except any that an order of spins or orbitals brings, so the crystal may be unstable against one.", "The hull is built from a list of measured and predicted phases of these elements, in the same method. Most of those were relaxed by a learned potential and then loosely by DFT, which in a few left the potential's cell as it was.", "In our tests the cohesive energies of 22 transition metals missed by 0.4 eV per atom on average, and a compound carries its elements' errors in proportion.", "The states at the Fermi level are averaged over about 0.1 eV.", "The formation energy is relative to fcc Ca, hcp Ru, fcc Al and diamond Si.", "Our list of phases has no other structure of this formula, so none was compared."], "values": {"formation_energy_eV_per_atom": -0.451, "energy_above_hull_meV_per_atom": 59, "cohesive_energy_eV_per_atom": 4.46, "band_gap_eV": 0.0, "states_at_fermi_level_per_eV_per_atom": 0.25, "unenhanced_sommerfeld_coefficient_mJ_per_K2_per_mol_of_atoms": 0.6, "density_g_per_cm3": 3.56, "volume_Å3_per_atom": 17.8, "magnetic_order": "none", "dimensions_of_bonding": 3, "is_polar": false, "nearest_neighbours_Å": {"Si–Si": 2.36, "Ru–Al": 2.5, "Ca–Si": 3.13}, "neighbours": {"Ca": "8 Si at 3.13 Å and 8 Al at 3.48 Å", "Ru": "8 Al at 2.50 Å [cube]", "Al": "2 Ru at 2.50 Å, 2 Si at 2.62 Å, 5 Al (1 at 2.85 and 4 at 2.90 Å) and 2 Ca at 3.48 Å", "Si": "1 Si at 2.36 Å, 4 Al at 2.62 Å and 4 Ca at 3.13 Å"}, "lowest_mixture_of_other_formulas": [{"formula": "CaAl2Si2", "space_group": "P-3m1", "share_of_atoms": 0.625, "formation_energy_eV_per_atom": -0.356, "structure_is_from": "the Materials Project"}, {"formula": "RuAl2", "space_group": "Fddd", "share_of_atoms": 0.375, "formation_energy_eV_per_atom": -0.769, "structure_is_from": "the Materials Project"}], "energy_above_that_mixture_meV_per_atom": 59}, "structure": {"cell": {"a": 4.101, "c": 8.465}, "sites": [["Ca", "1a", 0, 0, 0], ["Ru", "1b", 0, 0, 0.5], ["Al", "4i", 0, 0.5, 0.3315], ["Si", "2h", 0.5, 0.5, 0.1395]], "relaxed_in": "r²SCAN", "before_relaxation": {"source": "a calculated one, made by putting other elements into a structure from the Materials Project or the Crystallography Open Database and relaxing it with the learned potential PET-OMat", "space_group": "P4/mmm", "cell": {"a": 4.119, "c": 8.559}, "sites": [["Ca", "1a", 0, 0, 0], ["Ru", "1b", 0, 0, 0.5], ["Al", "4i", 0, 0.5, 0.3313], ["Si", "2h", 0.5, 0.5, 0.1376]]}}, "notes_on_the_results": {"notes": ["No lower state came from starting with parallel or opposed spins.", "Its electrons could fill whole bands, but these overlap the next by at least 1.82 eV."]}, "run_times": {"relaxation_and_ground_state": ["The learned potential PET-MAD, first guess at the structure, which DFT may not use (8 atoms): 12 s on 4 vCPUs (AMD EPYC).", "r²SCAN single point, 10 runs: from 5 s (8 atoms, 216 k-points, light settings) to 18 s (16 atoms, 147 k-points, spin-polarised, light settings) on 4 vCPUs, summing to 1.8 min.", "r²SCAN single point (16 atoms, 144 k-points, spin-polarised, light settings): 8 s on 16 vCPUs (AMD EPYC).", "r²SCAN relaxation (8 atoms, 294 k-points, 6 steps): 15 s on 4 vCPUs (AMD EPYC).", "r²SCAN single point with band energies (8 atoms, 294 k-points, bands at 160 k-points): 15 s on 4 vCPUs (AMD EPYC).", "Together these used 12 vCPU-minutes."]}}